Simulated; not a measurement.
{"reaction": "SnMe3Br → SnMe2Br + Me", "what": "Loss of Me from bromotrimethyltin as a radical, in the gas", "ligands": {"Me": "methyl"}, "about": "Each species is calculated as one uncharged molecule in vacuum, in its lowest form found, whatever its form in a real solid, liquid or vapour. Molecules are chosen to fill series, and some have never been made.", "series": ["Loss of Me from MMe3Br as a radical, in the gas", "Loss of X from SnBrX3 as a radical, in the gas", "Loss of Me from SnMe3Z as a radical, in the gas"], "method": {"program": "The DFT code, in Gaussian basis sets, with all electrons and scalar relativity (X2C).", "structures": "Shapes, conformers and spins were searched with the learned potential OrbMol-v2. The lowest few of each spin were then relaxed in PBE0-D3(BJ), which also gave the harmonic vibrations. That used x2c-TZVPPall on C and H, and the energies' basis on other atoms.", "energies": "Single points on those structures, each with a search for lower electronic states, in x2c-TZVPPall (quadruple zeta from K on) with added diffuse functions, and with no counterpoise correction. Open shells are unrestricted, and so is a singlet where that lowers it. Each species has the spin that is lowest in ωB97M-V, which is the main method. ωB97M(2) is a double hybrid.", "CCSD(T)": "On restricted Hartree–Fock orbitals, in x2c-TZVPPall, plus MP2's change on going to x2c-QZVPPall with added diffuse functions. Hf to Hg instead have cc-pwCVTZ-PP and cc-pwCVQZ-PP, with core potentials. The valence is correlated, with any shells just under it, and the rest is frozen. It isn't extrapolated to a complete basis.", "thermal_terms": "An ideal gas at 1 bar, of rigid rotors with PBE0-D3(BJ)'s unscaled harmonic vibrations. The entropy of modes under about 100 cm⁻¹ is damped by Grimme's formula. Only one conformer counts, so entropies and free energies of floppy molecules are rough. All the methods share these terms, and the spin–orbit shift.", "charges_and_bond_orders": "Intrinsic charges and spin populations come from the DFT code's own form of intrinsic atomic orbitals, and bond orders are Wiberg–Mayer indices in similar orbitals.", "spin_orbit_coupling": "Its shift is that of self-consistent two-component PBE0, in a triple-zeta basis with spin–orbit core potentials on heavy atoms. A light degenerate radical has its first-order lowering instead, and a free F, Cl or Br atom has its hydride's shift plus that lowering (an atom's from the DFT code's built-in PBE atom)."}, "check_against_measurements": "On 36 measured main-group bond enthalpies (nearly all to H, halogens or alkyls, and none of them to Ga or In), ωB97M-V is off by a mean of 10 kJ/mol (3.1%), and passes the marks that were set beforehand. Its changes between like molecules are 18% off, and 40 of the 40 clear ones have the right sign. The other methods' mean errors are PBE0-D3(BJ) 4.7% on 39, r²SCAN-D4 5.4% on 39, ωB97M(2) 3.3%, CCSD(T) 3.3% on 38. Cases that the two ωB97M functionals were probably fitted to don't count for those.", "check_of_the_search": "Of 139 random reactions that were searched again, with 2.5 times the effort and other random starts, 0 of 263 species and 2 of 32 saddles came out over 4 kJ/mol lower. The largest fall in a barrier was 41 kJ/mol (13%). The reaction enthalpies moved by a mean of 0.1 kJ/mol (0.04%). That leaves out 1 whose repeat hadn't ended.", "products_less_reactants": {"enthalpy_at_298_K_kJ_per_mol": {"ωB97M-V": 288.9, "PBE0-D3(BJ)": 278.8, "r²SCAN-D4": 259.3, "ωB97M(2)": 294.5, "CCSD(T)": 290.2}, "agreement": "The 5 values agree on its sign. They span 35 kJ/mol, or 12% of ωB97M-V's.", "its_parts_kJ_per_mol": {"ωB97M-V electronic energy": 303.9, "spin–orbit shift": -0.4, "PBE0-D3(BJ) zero-point energy": -18.6, "heating to 298 K": 4.1}, "PBE0-D3(BJ)_entropy_at_298_K_J_per_mol_K": 165, "ωB97M-V_Gibbs_energy_at_1_bar_kJ_per_mol": {"298 K": 240, "500 K": 205, "700 K": 171}, "D3(BJ)_dispersion's_part_of_PBE0's_value_kJ_per_mol": 7.3}, "the_broken_bond_in_PBE0-D3(BJ)": {"ligand": "Me", "distances_Å": {"Sn–C": 2.136}, "bond_order": 0.88, "relaxed_force_constant_N_per_m": 218, "ligand's_intrinsic_charge_e": -0.26, "ligand's_Bader_charge_e": -0.35, "electronic_energy_to_part_the_unrelaxed_fragments_kJ_per_mol": 325, "their_relaxation_afterwards_kJ_per_mol": {"the rest": -1, "the ligand": -30}}, "ceilings_on_the_rate": {"method": "A rough ceiling, as no path was searched: the equilibrium constant, times the rate at which the two products would rejoin if every collision of hard spheres 5 Å across did so, and at most kT/h. A barrier to rejoining, a change of spin or the need to line up makes the real rate lower, perhaps by powers of ten. It's the forward rate alone, in the high-pressure limit, so a small molecule at a reactor's pressure can be far slower, and a surface far faster. The rates aren't checked against measurements, and an error of 10 kJ/mol changes one 8-fold at 300 °C. The methods share their entropies, whose error can be tenfold too, and isn't in the spread.", "200 °C": {"log10_of_the_rate_per_s": {"ωB97M-V": -13.2, "PBE0-D3(BJ)": -12.1, "r²SCAN-D4": -9.9, "ωB97M(2)": -13.8, "CCSD(T)": -13.3}, "spread_across_methods_in_powers_of_ten": 3.9, "in_ωB97M-V": {"set_by": "the products' parting", "ΔH_kJ_per_mol": 289, "log10_of_the_prefactor_of_exp(−ΔH/RT)_per_s": 18.7}}, "300 °C": {"log10_of_the_rate_per_s": {"ωB97M-V": -7.6, "PBE0-D3(BJ)": -6.7, "r²SCAN-D4": -4.9, "ωB97M(2)": -8.1, "CCSD(T)": -7.7}, "spread_across_methods_in_powers_of_ten": 3.2, "in_ωB97M-V": {"set_by": "the products' parting", "ΔH_kJ_per_mol": 288, "log10_of_the_prefactor_of_exp(−ΔH/RT)_per_s": 18.7}}, "400 °C": {"log10_of_the_rate_per_s": {"ωB97M-V": -3.7, "PBE0-D3(BJ)": -2.9, "r²SCAN-D4": -1.4, "ωB97M(2)": -4.1, "CCSD(T)": -3.8}, "spread_across_methods_in_powers_of_ten": 2.7, "in_ωB97M-V": {"set_by": "the products' parting", "ΔH_kJ_per_mol": 288, "log10_of_the_prefactor_of_exp(−ΔH/RT)_per_s": 18.6}}}, "species": [{"species": "SnMe3Br", "name": "bromotrimethyltin", "formula": "C3H9BrSn", "spin": "singlet", "starts_relaxed": {"by the learned potential": 16, "by DFT, until clearly higher": 1}, "in_PBE0-D3(BJ)": {"bonds_to_the_centre": [{"ligand": "Me", "count": 3, "distances_Å": {"Sn–C": 2.136}, "bond_order": 0.88, "relaxed_force_constant_N_per_m": 218, "ligand's_intrinsic_charge_e": -0.26}, {"ligand": "Br", "count": 1, "distances_Å": {"Sn–Br": 2.509}, "bond_order": 0.82, "relaxed_force_constant_N_per_m": 167, "ligand's_intrinsic_charge_e": -0.39}], "angles_degrees": {"Br–Sn–C": [105], "C–Sn–C": [113]}, "centre's_charge_e": {"intrinsic": 1.18, "Bader": 1.64}, "dipole_moment_D": 3.34, "highest_filled_level_eV": -7.6, "orbital_gap_eV": 7.02, "zero_point_energy_kJ_per_mol": 285.8, "entropy_at_298_K_J_per_mol_K": 415, "strongest_harmonic_infrared_bands_[cm⁻¹,km/mol]": [[242, 30], [545, 50], [724, 16], [792, 180], [3065, 20]], "atoms_Å": "Sn 0.000 0.000 0.000; C -1.851 0.238 -1.038; H -2.667 0.377 -0.327; H -2.049 -0.647 -1.641; H -1.792 1.107 -1.690; C 0.568 1.726 1.122; H 0.582 2.596 0.468; H 1.562 1.578 1.540; H -0.141 1.898 1.933; C 0.118 -1.815 1.119; H -0.609 -1.805 1.931; H -0.087 -2.660 0.464; H 1.119 -1.921 1.535; Br 1.739 -0.219 -1.796"}}, {"species": "SnMe2Br", "name": "bromodimethyltin", "formula": "C2H6BrSn", "spin": "doublet", "⟨S²⟩_in_ωB97M-V": 0.753, "starts_relaxed": {"by the learned potential": 16, "by DFT, until clearly higher": 1}, "in_PBE0-D3(BJ)": {"bonds_to_the_centre": [{"ligand": "Me", "count": 2, "distances_Å": {"Sn–C": 2.161}, "bond_order": 0.9, "relaxed_force_constant_N_per_m": 188, "ligand's_intrinsic_charge_e": -0.24}, {"ligand": "Br", "count": 1, "distances_Å": {"Sn–Br": 2.516}, "bond_order": 0.9, "relaxed_force_constant_N_per_m": 162, "ligand's_intrinsic_charge_e": -0.36}], "angles_degrees": {"Br–Sn–C": [104], "C–Sn–C": [111]}, "centre's_charge_e": {"intrinsic": 0.84, "Bader": 1.21}, "centre's_intrinsic_spin_population": 0.71, "dipole_moment_D": 3.13, "highest_filled_level_eV": -5.99, "orbital_gap_eV": 2.78, "zero_point_energy_kJ_per_mol": 189.0, "entropy_at_298_K_J_per_mol_K": 385, "strongest_harmonic_infrared_bands_[cm⁻¹,km/mol]": [[239, 29], [490, 12], [512, 24], [739, 26], [785, 40]], "atoms_Å": "Sn 0.000 0.000 0.000; C -1.450 -0.030 -1.602; H -1.891 -1.022 -1.682; H -0.971 0.240 -2.542; H -2.225 0.697 -1.355; C 0.739 2.001 0.345; H 1.320 2.335 -0.514; H 1.355 2.015 1.241; H -0.128 2.649 0.483; Br -1.352 -0.515 2.058"}}, {"species": "Me", "name": "methyl radical", "formula": "CH3", "smiles": "[CH3]", "spin": "doublet", "⟨S²⟩_in_ωB97M-V": 0.753}], "run_times": ["search over shapes, conformers and spins, with the learned potential OrbMol-v2, 3 runs (4 to 14 atoms): 14 to 36 s each on 4 vCPUs (AMD EPYC).", "PBE0-D3(BJ) relaxations and vibrations, in the DFT code (14 atoms): 144 s on 8 vCPUs (AMD EPYC).", "single points in four functionals, with PBE0's charges and bond orders, in the DFT code (14 atoms): 53 s on 8 vCPUs (AMD EPYC).", "PBE0-D3(BJ) relaxations and vibrations, in the DFT code, 2 runs (4 to 10 atoms): 14 to 418 s each on 4 vCPUs (AMD EPYC, Intel Xeon).", "single points in four functionals, with PBE0's charges and bond orders, in the DFT code, 2 runs (4 to 10 atoms): 15 to 100 s each on 4 vCPUs (AMD EPYC).", "PBE0 single points without and with spin–orbit coupling, in the DFT code, 3 runs (4 to 14 atoms): 3 to 61 s each on 4 vCPUs (AMD EPYC).", "CCSD(T) in a triple-zeta basis, and MP2 in a quadruple-zeta one, in the DFT code, 2 runs (10 to 14 atoms): 85 to 187 s each on 16 vCPUs (AMD EPYC).", "CCSD(T) in a triple-zeta basis, and MP2 in a quadruple-zeta one, in the DFT code (4 atoms): 4 s on 4 vCPUs (AMD EPYC).", "PBE0-D3(BJ) single points of the two unrelaxed fragments, in the DFT code (10 atoms): 11 s on 4 vCPUs (AMD EPYC)."]}